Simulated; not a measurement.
{"series": "Permittivity and gap: rutile TiO₂ with 1 Sn for Ti in 8 formula units, as a (001) film under biaxial strain", "what_changes": "the strain", "about": "These values are gathered from the members' own records, and the series may have further members that aren't given here. A pair of members is compared in the methods that have both. The methods disagree on it if two put it in opposite orders, each by more than any stated margin, and it's otherwise too close to tell if one is within that margin. Signs are counted likewise. A percentage is null where the mean size is within the margin. Agreement between methods doesn't show that they're right.", "quantities": [{"quantity": "1000 over the static permittivity normal to the film", "methods_and_checks": ["DFT in VASP at 0 K, in small ordered cells, from structures that the learned potential PET-MAD proposed. Each functional has its own relaxations. A ferroelectric cell's permittivity is that of one frozen domain. So a dopant or strain that makes it more polar can lower it here, and yet raise it at room temperature, by bringing the Curie point nearer. No such permittivity has a check against measurements. Of the checks against measurements that bear on such cells, r²SCAN+rVV10 passed 1 and missed 4, as the members' records say. It missed the check of changes with doping and alloying. A doped cell is one arrangement in one shape of cell, either of which can decide the sign of a change. Undoped rutile TiO₂ is much too soft here. Its permittivity in r²SCAN+rVV10 is about 270 along a and 440 along c, against a measured 90 and 167 at room temperature, and 115 and 251 at 4 K (Samara and Peercy). So it probably turns polar too readily with strain or dopants. In PBEsol even the stress-free crystal distorts, by its vibration at (½, ½, ¼), which the real one doesn't."]}, {"quantity": "1000 over the mean static permittivity", "methods_and_checks": ["DFT in VASP at 0 K, in small ordered cells, from structures that the learned potential PET-MAD proposed. Each functional has its own relaxations. A ferroelectric cell's permittivity is that of one frozen domain. So a dopant or strain that makes it more polar can lower it here, and yet raise it at room temperature, by bringing the Curie point nearer. No such permittivity has a check against measurements. Of the checks against measurements that bear on such cells, r²SCAN+rVV10 passed 1 and missed 4, as the members' records say. It missed the check of changes with doping and alloying. A doped cell is one arrangement in one shape of cell, either of which can decide the sign of a change. Undoped rutile TiO₂ is much too soft here. Its permittivity in r²SCAN+rVV10 is about 270 along a and 440 along c, against a measured 90 and 167 at room temperature, and 115 and 251 at 4 K (Samara and Peercy). So it probably turns polar too readily with strain or dopants. In PBEsol even the stress-free crystal distorts, by its vibration at (½, ½, ¼), which the real one doesn't."]}, {"quantity": "the permittivity between fields of ±1 MV/cm normal to the film", "methods_and_checks": ["DFT in VASP at 0 K, in small ordered cells, from structures that the learned potential PET-MAD proposed. Each functional has its own relaxations. Of the checks against measurements that bear on such cells, r²SCAN+rVV10 passed none and missed 1, as the members' records say. A doped cell is one arrangement in one shape of cell, either of which can decide the sign of a change."], "agreement": {"margin": 4.9, "all methods": {"on_each_pair's_order": {"agree": 0, "disagree": 1, "too_close_to_tell": 2}}}}, {"quantity": "the gap, in eV", "methods_and_checks": ["DFT in VASP at 0 K, in small ordered cells, from structures that the learned potential PET-MAD proposed. Each functional has its own relaxations, but for the hybrids and any G₀W₀, which are on the r²SCAN+rVV10 structures. Of the checks against measurements that bear on such cells, HSE06 passed 1 and missed none, as the members' records say. A doped cell is one arrangement in one shape of cell, either of which can decide the sign of a change."], "agreement": {"margin": 0.02, "all methods": {"on_each_pair's_order": {"agree": 1, "disagree": 0, "too_close_to_tell": 2}}}}]}